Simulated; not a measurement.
{"formula": "PbRuF7", "space_group": "P-1", "property": "refractive index and optical absorption", "method": {"name": "r²SCAN+rVV10 by independent particles, moved to HSE06's gap, without excitons, local fields, phonons or spin–orbit coupling", "program": "dft", "known_error": "We have no test on magnets, and in our tests on 54 other crystals with direct gaps over 1.2 eV, it missed the refractive index measured below the gap by 3% on average."}, "notes": ["Spin–orbit coupling, which is left out, may change the gap and this spectrum.", "The onsets share the error of HSE06's gap. In our one test on a magnet of a 4d or 5d metal HSE06's gap was about 2 eV wider than the measured one, and in 44 magnetic insulators of 3d metals it missed by 0.7 eV on average.", "The remaining notes are on the crystal's structure and ground state.", "Without a U, the gap in r²SCAN+rVV10 of a compound with moments on an open d shell can be several times too narrow.", "The magnetic orders were compared without spin–orbit coupling, which is strong on Ru, and can change which is lowest.", "r²SCAN+rVV10 can choose the wrong magnetic order, or give one to a crystal that really has none."], "structure": {"cell": {"a": 4.646, "b": 7.303, "c": 7.463, "alpha": 106.45, "beta": 102.13, "gamma": 90.54}, "sites": [["Pb", "2i", 0.1702, 0.3517, 0.2925], ["Ru", "2i", 0.3509, 0.1848, 0.7831], ["F", "2i", 0.0519, 0.0573, 0.842], ["F", "2i", 0.1128, 0.1848, 0.5464], ["F", "2i", 0.2107, 0.4186, 0.8998], ["F", "2i", 0.2815, 0.5661, 0.5922], ["F", "2i", 0.3474, 0.685, 0.2735], ["F", "2i", 0.4153, 0.803, 0.9774], ["F", "2i", 0.484, 0.9501, 0.6707]], "relaxed_in": "r²SCAN+rVV10", "starting_structure": "a guess, made by putting other elements into another crystal's structure, and relaxing or resizing it with learned potentials"}, "values": {"refractive_index_at_long_wavelengths": 1.89, "electronic_permittivity": 3.58, "refractive_index_at_589_nm": 1.96, "refractive_index_at_589_nm_by_polarisation": {"at 37° from a": 1.94, "at 33° from b": 1.97, "at 29° from c": 1.97}, "birefringence_at_long_wavelengths": 0.025, "birefringence_at_589_nm": 0.031, "abbe_number": 15, "onset_of_direct_absorption_at_1_per_μm_eV": 3.09, "onset_above_band_gap_eV": 0.06, "onset_of_direct_absorption_at_10_per_μm_eV": 3.28, "direct_absorption_at_589_nm_per_μm": 0, "efficiency_of_an_ideal_solar_cell_0.5_μm_thick_by_direct_absorption_percent": 3.5}, "ground_state": {"method": "r²SCAN+rVV10", "program": "dft", "energy_above_hull_meV_per_atom": 0, "magnetic_order": "antiferromagnetic"}, "notes_on_the_results": {"notes": ["Every transition is moved up by 1.10 eV, which makes the least direct gap 3.08 eV, as in HSE06. The band gap in HSE06 is 3.03 eV, and without phonons nothing is absorbed between the two.", "The transition across r²SCAN+rVV10's least direct gap is weak: its Kane energy 2|p|²/m is 0.05 eV, as a mean over polarisations. That is summed over the 4 transitions within about 0.03 eV of the lowest. No transition at that point up to 3.0 eV higher has a mean Kane energy of 1 eV.", "The polarisations' onsets lie close together: their spread, from where one reaches 1 per μm to where all do, is 0.05 eV.", "Up to 10 eV, the mean ε₂, smoothed by 0.1 eV, has 6 peaks, of which the lowest in energy and the most prominent are 1.0 at 3.3 eV, 5.6 at 5.4 eV, 6.2 at 8.5 eV and 5.3 at 9.8 eV.", "Sunlight (AM1.5G) offers 1.7 mA/cm² above the band gap of 3.03 eV, of which a film 500 nm thick on a mirror, with no reflection at its front, absorbs 1.4. With only the radiative loss of a perfect absorber with that gap, a film's efficiency would be 3.5%.", "In a magnet one shift for all transitions is crude, and those within an ion's own shell, which colour many such crystals, are missing. Local fields would lower the index and the absorption most for light polarised perpendicular to its chains. With Pb, spin–orbit coupling could lower the edge by anything from almost nothing to about 1.2 eV, and no value from this spectrum is corrected for that. If p, d or f levels of Pb form a band edge, spin–orbit coupling mixes them, which can brighten a weak or forbidden transition, though not one that parity forbids."]}, "run_times": {"this_property": ["HSE06 single point with band energies (36 atoms, 18 k-points, bands at 6 k-points, spin-polarised): 53 s on 16 vCPUs (AMD EPYC).", "r²SCAN+rVV10 single point with independent-particle optics (36 atoms, 80 k-points, 282 bands, k·p interpolation between the k-points, spin-polarised): 7.6 min on 16 vCPUs (Intel Xeon).", "r²SCAN+rVV10 single point with independent-particle optics (36 atoms, 80 k-points, 1 k-point for the optics, 71 empty bands, spin-polarised): 3.2 min on 16 vCPUs (Intel Xeon).", "Together these used 3.1 vCPU-hours."]}}